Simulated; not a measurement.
{"step": "CH2C* → CHC* + H*", "face": "HfSi(210)", "about": "Part of a network of reactions for the thermal atomic layer deposition of HfSi on itself. The slab was cut from the crystal at rev-vdW-DF2's lattice (a = 6.878, b = 3.778, c = 5.234 Å), and is 6.0 Å thick, with its lowest 42% of atoms held and Si outermost. In rev-vdW-DF2 it had the lowest surface energy of 39 endings of 9 low-index faces that aren't polar, each in its smallest cell, at chemical potentials midway between those of the film's equilibria with its two neighbouring solids. In rev-vdW-DF2's tests of this slab with Cl, CO and an adatom, a finer k-mesh than the energies' moved an energy of adsorption by up to 0.004 eV (0.2%), a wider cell (where the site was the same) by 0.009 eV (0.5%), and more held layers by 0.07 eV (4.1%), where the percentages are of those energies' mean size.", "method": "Plane-wave PAW DFT in our DFT code. rev-vdW-DF2 made the structures and vibrations, from starts that learned potentials proposed, and r²SCAN+rVV10, optB88-vdW and RPBE are single points on those structures. optB88-vdW is close kin to rev-vdW-DF2, so their agreement shows little, and RPBE has no dispersion, so it binds large fragments too weakly. A star marks what is adsorbed. Each fragment is alone in its cell on a clean face, where a film that grows is crowded and rough. Energies are electronic, with no zero-point energy unless they say so. The slab is Hf24Si24, with its lowest 20 atoms held, in a cell of 1.07 nm² by 22.5 Å, with a dipole correction. Its k-mesh is 2×2 shifted for structures and 3×3 for energies, which are extrapolated from a Gaussian smearing of 0.2 eV. Each energy had a search for lower electronic states. rev-vdW-DF2's also tested for a magnet, and the other methods have spin only where it found one. Wavenumbers are with the slab held still, so by the reduced mass the stretch of a bond to one of its atoms is too low, by up to about half where that atom is much the lighter. Reactants and products are each at their lowest found, and apart, from runs that aren't among those timed here. Atoms count as bonded within 1.22 times the sum of their covalent radii plus 0.1 Å, and hollows of different stacking aren't told apart.", "search": "The learned potential PET-MAD began 18 scans and 40 guesses with the bonds half made, and refined the lowest, which it also tried at 24 other places. Another learned potential climbed from 32 copies of the lowest tops. DFT tried 3 of the lowest paths, and a lower one may exist. Moves between sites and conformers are taken to be faster than the step. One calculator jumped between all these structures, which is the likely cause of any warning on its trajectory's energy.", "known_errors": ["Against 15 barriers of small molecules on Ru, Rh, Ir and NiAl, derived from measurements (three are those of functionals that match molecular beams, one of them RPBE), the mean absolute error was 0.41 eV (46% of the mean size) in rev-vdW-DF2, 0.50 (55%) in r²SCAN+rVV10, 0.35 (39%) in optB88-vdW and 0.16 (18%) in RPBE. On average rev-vdW-DF2 put the 7 from the gas 0.56 eV (77%) too low, the 5 splittings on the surface 0.29 eV (31%) too low and the 3 recombinations 0.28 eV (22%) too high. In rev-vdW-DF2, 29 differences between them of over 0.2 eV (0.87 on average) were 58% off, and 86% had the right sign. So rev-vdW-DF2 missed our pass mark (0.2 eV and 25%, with differences under 50% off and 85% right in sign). RPBE met it. Trends between faces are barely tested. No measured case had a halogen, a precursor or a large ligand, or was on Mo or a silicide.", "A random 162 steps were searched again on PET-MAD alone, about three times as hard and from another seed. In rev-vdW-DF2 its top was over 0.1 eV lower (about 14% of a typical barrier) in 24, and that much higher in 11. Only 10 of the lower ones were converged saddles that lead to the products, and those were at most 0.5 eV lower.", "As a test of the program alone, VASP made r²SCAN+rVV10 single points on the same structures for 1099 steps of smaller fragments without spin. Its barriers differed from our DFT code's by a mean 0.004 eV (0.6% of their mean size), and by at most 0.03."], "outcome": "The top is a saddle that was converged on DFT's forces, with a negative curvature along its mode. DFT relaxations from its two sides gave the structures before and after it. Those could stop at 0.05 eV/Å, so either may be a shelf and no true minimum.", "top_above_the_reactants_eV": {"rev-vdW-DF2": 1.04, "r²SCAN+rVV10": 1.11, "optB88-vdW": 1.12, "RPBE": 1.21, "range": "0.17 eV, 15% of their mean size (0.08 eV without RPBE)"}, "reaction_energy_eV": {"rev-vdW-DF2": 0.57, "r²SCAN+rVV10": 0.55, "optB88-vdW": 0.65, "RPBE": 0.74, "range": "0.19 eV, 30% of their mean size (0.10 eV without RPBE)", "signs": "agree"}, "rates": {"about": "By transition-state theory, at kT/h over the highest in free energy of the top and the two sides, with no tunnelling, diffusion or count of equivalent paths. Where two fragments meet, a constant is per site, and is to be multiplied by both coverages. The adsorbate's atoms vibrate harmonically on a rigid slab, with imaginary modes and those under 50 cm⁻¹ raised to that, which understates the entropy of what is loosely bound.", "°C": [200, 300, 400], "forward": {"rev-vdW-DF2_zero_point_change_to_the_top_eV": -0.17, "rev-vdW-DF2_prefactor_over_the_top_at_300_°C_per_s": "4.9e+12", "log10_rate_constant_per_s": {"rev-vdW-DF2": [3.3, 5.0, 6.2], "r²SCAN+rVV10": [2.5, 4.3, 5.6], "optB88-vdW": [2.4, 4.3, 5.6], "RPBE": [1.6, 3.5, 4.9], "range": [1.7, 1.5, 1.3], "range_without_RPBE": [0.9, 0.7, 0.6]}}, "backward": {"rev-vdW-DF2_zero_point_change_to_the_top_eV": -0.02, "rev-vdW-DF2_prefactor_over_the_top_at_300_°C_per_s": "9.5e+12", "log10_rate_constant_per_s": {"rev-vdW-DF2": [8.1, 9.0, 9.6], "r²SCAN+rVV10": [7.1, 8.2, 8.9], "optB88-vdW": [8.1, 9.0, 9.6], "RPBE": [8.2, 9.1, 9.7], "range": [1.1, 0.9, 0.8], "range_without_RPBE": [1.0, 0.8, 0.7]}}}, "in_rev-vdW-DF2": {"apart": {"CH2C*": "C to 2 Hf and 1 Si; C to 1 Hf", "CHC*": "C to 2 Hf and 1 Si (×2)", "H*": "H to 2 Hf"}, "along_the_path": {"before": {"eV_against_the_top_on_the_structures_mesh": -0.62, "parting_C2–H3_Å": 1.14, "bonded": "C to 2 Hf and 1 Si; C to 2 Hf; H to 1 Hf"}, "top": {"eV_against_the_top_on_the_structures_mesh": 0.0, "parting_C2–H3_Å": 1.67, "bonded": "C to 2 Hf and 1 Si; C to 2 Hf; H to 1 Hf and 1 Si"}, "after": {"eV_against_the_top_on_the_structures_mesh": -0.19, "parting_C2–H3_Å": 2.4, "bonded": "C to 2 Hf and 1 Si; C to 2 Hf; H to 1 Hf and 1 Si"}}, "at_the_top": {"bonds_to_the_slab_Å": {"C1–Si(s)": [2.05], "C1–Hf(s)": [2.17, 2.31], "C2–Hf(s)": [2.4, 2.49], "H3–Si(s)": [1.88], "H3–Hf(s)": [1.99]}, "own_bonds_Å": {"C1–C2": 1.39, "C2–H4": 1.1}, "bader_charge_e": -1.82, "bader_charges_e": {"C1": -1.12, "C2": -0.5, "H3": -0.25, "H4": 0.05}, "work_function_eV": {"clean": 4.4, "with_it": 4.41}, "d_band_centre_of_the_bonded_atoms_when_clean_eV": 1.4, "largest_move_of_a_slab_atom_Å": 0.37, "wavenumbers_cm-1": "927i 285 325 372 414 485 775 839 1021 1251 1348 2985", "structure_Å": "C1 0.00 0.00 0.63; C2 0.84 -1.00 1.11; H3 -0.18 -2.32 1.05; H4 1.25 -0.96 2.13; Si(s) -0.78 -0.89 -1.04; Hf(s) 1.79 0.28 -0.79; Hf(s) -1.14 1.60 -0.30; Hf(s) 1.12 -2.87 -0.35; Si(s) -1.60 -3.00 0.01"}}, "run_times": ["a search for a fragment's poses with the learned potential PET-MAD (52 atoms): 104 s on 16 vCPUs (Intel Xeon).", "a search for a step's saddles with the learned potential PET-MAD (52 atoms): 281 s on 16 vCPUs (Intel Xeon).", "rev-vdW-DF2 search for a saddle and its ends in our DFT code, with the learned potential PET-MAD choosing the steps (52 atoms): 567 s on 16 vCPUs (AMD EPYC).", "rev-vdW-DF2 relaxation of a slab in our DFT code (48 atoms): 69 s on 16 vCPUs (Intel Xeon).", "rev-vdW-DF2 single point on a slab in our DFT code, with a search for lower electronic states, 3 runs (48 to 52 atoms): 25 to 554 s each on 16 vCPUs (Intel Xeon).", "r²SCAN+rVV10 single point on a slab in our DFT code, with a search for lower electronic states, 2 runs (48 to 52 atoms): 90 to 202 s each on 16 vCPUs (AMD EPYC, Intel Xeon).", "optB88-vdW single point on a slab in our DFT code, with a search for lower electronic states, 2 runs (48 to 52 atoms): 38 to 50 s each on 16 vCPUs (AMD EPYC).", "RPBE single point on a slab in our DFT code, with a search for lower electronic states, 2 runs (48 to 52 atoms): 24 to 28 s each on 16 vCPUs (AMD EPYC).", "searches for saddles and their ends with a learned potential, and not DFT (52 atoms): 20 s on one shared H100.", "rev-vdW-DF2 force constants of an adsorbate by finite differences in our DFT code (52 atoms): 256 s on 16 vCPUs (AMD EPYC)."]}